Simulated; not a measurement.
{"formula": "Cs4KH3F2", "space_group": "Immm", "property": "Bader charges", "method": {"name": "r²SCAN+rVV10, with Bader's analysis of the density", "program": "our DFT code", "known_error": "In our tests on over 100 crystals, our DFT code's and VASP's mean charges of an element differed by 0.01 e in the median, and by about 0.3 e at most, in perchlorates, where our DFT code's match a calculation with all the electrons."}, "notes": ["A Bader charge is not an oxidation state: in a salt it's usually smaller, and in an alloy it also counts how the atoms share the space.", "Our own script averages the atoms' charges, and gives any maximum of the density on a bond between two like atoms of a non-metal or metalloid to those atoms.", "The remaining notes are on the crystal's structure and ground state.", "The gap in r²SCAN+rVV10 is typically 20 to 30% too narrow, by our tests."], "values": {"mean_charges_e": {"Cs": 0.79, "K": 0.86, "H": -0.75, "F": -0.89}, "mean_basin_volumes_Å3": {"Cs": 38.0, "K": 22.3, "H": 17.9, "F": 19.0}}, "structure": {"cell": {"a": 4.181, "b": 5.964, "c": 21.352}, "sites": [["Cs", "4i", 0, 0, 0.1869], ["Cs", "4i", 0, 0, 0.4007], ["K", "2a", 0, 0, 0], ["H", "2d", 0.5, 0, 0.5], ["H", "4j", 0.5, 0, 0.2935], ["F", "4j", 0.5, 0, 0.0838]], "relaxed_in": "r²SCAN+rVV10", "starting_structure": "a calculated one, made by putting other elements into a structure from the Materials Project or the Crystallography Open Database and relaxing it with the learned potential PET-OMat"}, "ground_state": {"method": "r²SCAN+rVV10", "program": "our DFT code", "energy_above_hull_meV_per_atom": 31, "magnetic_order": "none"}, "run_times": {"this_property": ["Our DFT code, r²SCAN+rVV10 single point with Bader charges (10 atoms, 200 k-points): 34 s on 4 vCPUs (Intel Xeon)."]}}